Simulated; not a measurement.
{"material": "amorphous SiO₂/largely crystalline HfO₂ with an oxide layer of 75% Rb and 25% U", "family": "dipole layers between amorphous silica and largely crystalline hafnia", "design": {"dopant": "Rb", "codopant": "U", "share": 25}, "added_cations_1e14_per_cm2": {"Rb": 5.44, "U": 1.81}, "method": "Learned potentials made this structure. NEP89 quenched the two films, and PET-MAD relaxed them, and then, with every mass set to 25 u, melted the middle of the stack at 5000 K, held it at 3200 K for 4.5 ps, cooled it to 1400 K in 9 ps and then to 100 K, and relaxed it. r²SCAN at 500 eV (PAW, Γ point, dipole correction) then relaxed it for up to 12 steps, towards 0.12 eV/Å. Atoms tagged 0 stayed where the potentials put them, and those tagged 2 moved as one body. The undoped stacks' and crystalline oxides' values were calculated beforehand in the DFT code, with the same PAW files. A threshold shift is the vacuum step of a blank, which is the same stack with a layer of HfO₂, less this stack's.", "check_against_measurements": "This method missed its check: for six elements, differences between mean shifts were 0.32 V off, where 0.25 was allowed and predicting no change gives 0.44. That supports a large change's direction, and not its size. The other quantities are unchecked. No measured shift was compared for Rb. No measured shift was compared for U.", "limits": "There is no silicon channel, gate metal or fixed charge, and the layer was put at the interface by hand. The potentials have no explicit long-range electrostatics. PET-MAD's energies favour large dipoles more than r²SCAN's do, so it probably exaggerates differences between layers. The slab's free faces can set its gap. The melt's height is fixed by an assumed volume for each oxide, which the added thickness mostly repeats.", "note": "This is one small glass. Its step scatters from glass to glass by 0.6 to 1.2 V, depending on the layer, so only the mean of many is a prediction. A state's shares are as the DFT code divides it among the atoms, and another division would give other shares.", "zero_of_the_shifts": "The blank only adds HfO₂ to HfO₂, which should shift nothing, yet its vacuum step lies 0.26 ± 0.05 V from that of the stack with no layer, for an unknown cause. So the zero of these shifts is unsure by about that much, and those from the blank were mostly more negative than the measured ones.", "threshold_shift_of_all_cells_V": {"mean": -1.321, "standard_error": 0.109, "cells": 113, "mean_from_the_stack_with_no_layer": -1.048}, "r2SCAN": {"vacuum_step_hafnia_less_silica_eV": 0.357, "slab_gap_eV": 2.032, "highest_filled_state_shares": {"Si": 0.0, "O": 0.95, "Hf": 0.05, "Rb": 0.0, "U": 0.0}, "lowest_empty_state_shares": {"Si": 0.0, "O": 0.09, "Hf": 0.0, "Rb": 0.0, "U": 0.9}, "threshold_shift_V": -1.958, "largest_force_left_eV_per_angstrom": 0.677, "dopants": {"Rb": {"effective_coordination_number": 5.63, "oxygen_bond_angstrom": 2.934, "share_of_its_oxygens_on_Si": 0.48, "share_of_its_oxygens_on_Hf": 0.43}, "U": {"effective_coordination_number": 3.58, "oxygen_bond_angstrom": 1.93, "share_of_its_oxygens_on_Si": 0.25, "share_of_its_oxygens_on_Hf": 0.25}}, "Si_O_Si_bridges": 43, "oxygens_on_one_Si": 9, "O_O_bonds": 0}, "structure_from_the_learned_potentials": {"cell_angstrom": [10.5, 10.5, 30.0], "elements": "Si Si Si Si O Si O O O O O O O O Si O Si O O O O Si Si O Si O Si Si O Si O Si O O Si O O Si Si O Si O O O Si O Si O O O O O O O O Si O O O Si O O O O O O Si O O O Si O O O O Hf Hf Hf O O Hf O Hf O Hf O O Hf O O Hf Hf O O Hf Hf O O Hf Hf O O O O Hf O O Hf O Hf O O Hf O O O O O O O Hf O O O O Hf Hf O O O O O Hf Hf O O O O O O O O Hf Hf O Rb U O U Rb O Rb O O Rb O O Rb O Rb O", "tags": "10110101010010101001100110010000001010010001110011011111001011010101111012222222211112211112212111111122111221212121221211121121221112221212222211111111111111111", "positions_angstrom": [[7.959, 10.25, 11.402], [0.029, 0.477, 6.432], [4.237, 1.081, 11.296], [1.372, 1.112, 10.103], [0.359, 4.674, 5.793], [9.288, 2.581, 11.3], [9.82, 3.483, 7.815], [8.446, 1.199, 11.729], [0.684, 6.24, 8.003], [3.444, 6.343, 16.522], [0.181, 1.954, 5.781], [3.672, 9.9, 8.084], [0.174, 7.473, 10.212], [10.15, 7.222, 5.804], [4.423, 3.814, 9.739], [7.643, 7.976, 5.882], [10.355, 6.091, 9.366], [6.54, 6.491, 7.68], [8.519, 3.264, 5.512], [4.834, 10.391, 10.32], [2.715, 8.71, 10.122], [5.299, 6.483, 8.692], [2.772, 0.63, 7.483], [4.635, 0.675, 12.779], [1.626, 8.189, 13.957], [7.267, 3.893, 7.734], [9.726, 9.904, 8.953], [1.88, 4.893, 11.097], [4.418, 3.445, 8.184], [9.18, 8.419, 6.309], [9.658, 9.838, 5.633], [4.358, 3.107, 6.613], [4.987, 6.878, 5.601], [2.139, 1.494, 8.711], [1.623, 4.946, 14.078], [1.559, 10.446, 6.641], [2.625, 5.829, 19.052], [0.732, 6.16, 6.373], [6.57, 6.749, 6.092], [5.16, 7.962, 9.356], [3.713, 6.039, 6.264], [9.44, 8.628, 7.928], [3.912, 6.239, 7.868], [4.836, 2.543, 10.716], [4.111, 9.199, 9.48], [0.423, 4.923, 10.363], [8.556, 4.02, 8.689], [9.779, 0.637, 7.877], [0.377, 8.656, 14.807], [1.802, 6.542, 13.96], [2.232, 6.563, 5.871], [0.242, 2.106, 10.689], [5.316, 5.225, 9.804], [1.26, 8.52, 12.346], [8.414, 3.185, 10.056], [1.644, 7.842, 10.947], [7.074, 5.351, 5.441], [8.817, 5.601, 9.012], [9.363, 3.413, 12.622], [9.993, 3.36, 6.204], [1.854, 4.278, 12.589], [2.575, 1.048, 11.193], [3.708, 4.437, 5.916], [0.538, 10.185, 9.875], [3.584, 1.677, 6.524], [0.208, 4.529, 14.688], [7.146, 3.866, 6.11], [2.894, 4.075, 10.176], [7.293, 9.294, 12.401], [8.429, 9.791, 9.951], [2.868, 4.826, 16.589], [5.812, 2.971, 5.88], [3.91, 3.939, 17.444], [0.864, 6.76, 24.506], [7.868, 6.759, 24.499], [4.367, 0.14, 23.028], [6.116, 2.805, 24.129], [7.867, 0.142, 23.03], [6.116, 4.276, 22.736], [9.619, 6.804, 22.543], [9.616, 2.804, 24.135], [3.328, 8.645, 19.93], [4.497, 9.91, 18.863], [8.194, 2.457, 19.521], [9.566, 9.696, 20.329], [6.118, 6.803, 22.543], [9.617, 4.276, 22.745], [7.642, 4.429, 18.864], [6.019, 10.247, 14.978], [4.466, 5.953, 20.86], [6.504, 7.01, 20.226], [7.867, 5.39, 23.026], [7.863, 3.952, 24.556], [0.866, 5.53, 20.908], [0.867, 5.392, 23.031], [6.497, 1.541, 20.333], [2.91, 0.607, 18.526], [5.818, 5.701, 18.505], [5.072, 7.331, 17.057], [2.392, 1.327, 20.244], [0.391, 7.979, 20.015], [8.223, 8.115, 20.65], [2.613, 1.556, 22.546], [2.616, 9.528, 22.745], [1.146, 4.273, 19.128], [0.82, 0.156, 20.892], [5.841, 8.265, 18.86], [0.865, 0.142, 23.032], [6.118, 1.553, 22.546], [2.37, 7.121, 20.513], [2.613, 6.807, 22.548], [2.79, 3.304, 20.066], [4.367, 5.391, 23.027], [7.909, 0.21, 20.952], [4.368, 6.757, 24.501], [4.22, 9.082, 17.048], [9.616, 9.527, 22.74], [4.367, 3.95, 24.554], [4.372, 0.616, 20.782], [6.117, 9.525, 22.739], [9.456, 1.899, 18.019], [5.901, 3.418, 19.774], [7.737, 5.39, 20.918], [0.866, 1.51, 24.506], [8.152, 3.524, 17.175], [9.511, 6.456, 20.34], [2.616, 2.804, 24.132], [1.375, 4.605, 17.177], [7.865, 9.201, 24.556], [0.863, 9.202, 24.557], [3.013, 8.961, 14.309], [9.793, 1.894, 15.967], [4.307, 4.538, 19.362], [2.615, 8.055, 24.133], [4.367, 9.199, 24.555], [0.867, 3.953, 24.559], [9.713, 4.698, 19.18], [7.867, 1.51, 24.505], [8.117, 6.505, 18.772], [4.366, 1.508, 24.5], [2.617, 4.277, 22.742], [9.616, 1.556, 22.549], [6.117, 8.053, 24.129], [9.616, 8.054, 24.129], [8.011, 5.192, 14.597], [1.501, 8.82, 17.321], [8.826, 3.506, 14.92], [2.392, 6.42, 11.156], [5.21, 9.121, 13.832], [5.303, 1.935, 16.348], [5.936, 7.537, 15.327], [1.611, 1.076, 14.191], [7.23, 2.584, 14.551], [6.078, 0.636, 18.678], [8.445, 8.672, 16.438], [4.835, 7.861, 12.593], [2.827, 4.314, 15.001], [5.414, 5.017, 13.529], [9.448, 10.443, 18.494], [9.129, 7.002, 12.969], [0.661, 2.293, 18.956]]}, "structure_after_r2SCAN": {"cell_angstrom": [10.5, 10.5, 30.0], "elements": "Si Si Si Si O Si O O O O O O O O Si O Si O O O O Si Si O Si O Si Si O Si O Si O O Si O O Si Si O Si O O O Si O Si O O O O O O O O Si O O O Si O O O O O O Si O O O Si O O O O Hf Hf Hf O O Hf O Hf O Hf O O Hf O O Hf Hf O O Hf Hf O O Hf Hf O O O O Hf O O Hf O Hf O O Hf O O O O O O O Hf O O O O Hf Hf O O O O O Hf Hf O O O O O O O O Hf Hf O Rb U O U Rb O Rb O O Rb O O Rb O Rb O", "tags": "10110101010010101001100110010000001010010001110011011111001011010101111012222222211112211112212111111122111221212121221211121121221112221212222211111111111111111", "positions_angstrom": [[7.97, 10.312, 11.385], [0.029, 0.477, 6.432], [4.252, 1.147, 11.235], [1.38, 1.107, 10.093], [0.359, 4.674, 5.793], [9.36, 2.609, 11.303], [9.82, 3.483, 7.815], [8.502, 1.242, 11.694], [0.684, 6.24, 8.003], [4.014, 6.79, 16.208], [0.181, 1.954, 5.781], [3.672, 9.9, 8.084], [0.158, 7.536, 10.168], [10.15, 7.222, 5.804], [4.417, 3.856, 9.729], [7.643, 7.976, 5.882], [10.346, 6.122, 9.376], [6.54, 6.491, 7.68], [8.519, 3.264, 5.512], [4.834, 10.406, 10.321], [2.694, 8.778, 10.098], [5.299, 6.483, 8.692], [2.772, 0.63, 7.483], [4.67, 0.911, 12.734], [1.626, 8.584, 13.899], [7.267, 3.893, 7.734], [9.726, 9.904, 8.953], [1.89, 5.025, 11.14], [4.418, 3.445, 8.184], [9.18, 8.419, 6.309], [9.658, 9.838, 5.633], [4.358, 3.107, 6.613], [4.987, 6.878, 5.601], [2.139, 1.494, 8.711], [1.654, 5.355, 14.117], [1.559, 10.446, 6.641], [3.19, 6.525, 18.904], [0.732, 6.16, 6.373], [6.57, 6.749, 6.092], [5.148, 7.966, 9.35], [3.713, 6.039, 6.264], [9.44, 8.628, 7.928], [3.912, 6.239, 7.868], [4.859, 2.566, 10.624], [4.11, 9.212, 9.488], [0.456, 4.979, 10.369], [8.556, 4.02, 8.689], [9.779, 0.637, 7.877], [0.428, 9.153, 14.76], [1.865, 6.947, 13.993], [2.232, 6.563, 5.871], [0.272, 2.135, 10.615], [5.338, 5.242, 9.795], [1.207, 8.737, 12.278], [8.446, 3.242, 10.095], [1.59, 7.957, 10.935], [7.074, 5.351, 5.441], [8.817, 5.601, 9.012], [9.608, 3.337, 12.666], [9.993, 3.36, 6.204], [1.871, 4.545, 12.677], [2.592, 1.077, 11.166], [3.708, 4.437, 5.916], [0.537, 10.192, 9.868], [3.584, 1.677, 6.524], [0.185, 5.057, 14.664], [7.146, 3.866, 6.11], [2.929, 4.171, 10.263], [7.3, 9.427, 12.44], [8.421, 9.824, 9.937], [3.194, 5.43, 16.482], [5.812, 2.971, 5.88], [4.14, 4.492, 17.402], [1.401, 7.423, 24.392], [8.405, 7.423, 24.385], [4.904, 0.804, 22.915], [6.654, 3.469, 24.015], [8.404, 0.806, 22.916], [6.654, 4.939, 22.622], [10.156, 7.468, 22.43], [10.153, 3.468, 24.022], [3.847, 9.342, 19.934], [4.964, 10.481, 18.711], [8.706, 3.087, 19.488], [10.104, 10.322, 20.269], [6.655, 7.467, 22.43], [10.154, 4.94, 22.631], [8.139, 5.025, 18.786], [5.895, 10.708, 14.935], [4.997, 6.581, 20.733], [7.047, 7.652, 20.137], [8.404, 6.054, 22.912], [8.4, 4.616, 24.442], [1.414, 6.182, 20.782], [1.404, 6.056, 22.918], [6.974, 2.109, 20.199], [3.444, 1.246, 18.397], [6.31, 6.235, 18.307], [5.562, 7.805, 16.972], [2.934, 1.98, 20.133], [0.901, 8.611, 19.901], [8.738, 8.733, 20.559], [3.15, 2.22, 22.433], [3.153, 10.192, 22.631], [1.684, 4.954, 19.043], [1.36, 0.809, 20.778], [6.309, 8.823, 18.734], [1.402, 0.806, 22.918], [6.656, 2.216, 22.432], [2.906, 7.774, 20.403], [3.15, 7.471, 22.434], [3.323, 3.969, 20.023], [4.904, 6.055, 22.914], [8.42, 0.829, 20.835], [4.906, 7.421, 24.388], [4.556, 9.49, 16.979], [10.153, 10.191, 22.626], [4.905, 4.614, 24.441], [4.927, 1.272, 20.645], [6.655, 10.189, 22.626], [10.025, 2.562, 18.065], [6.387, 3.995, 19.626], [8.243, 6.008, 20.815], [1.403, 2.174, 24.393], [8.688, 4.068, 17.112], [10.029, 7.083, 20.223], [3.154, 3.468, 24.018], [1.709, 5.456, 17.105], [8.402, 9.865, 24.443], [1.401, 9.866, 24.443], [3.004, 9.389, 14.216], [10.348, 2.341, 16.018], [4.812, 5.154, 19.26], [3.152, 8.719, 24.019], [4.904, 9.863, 24.442], [1.404, 4.616, 24.445], [10.23, 5.28, 19.114], [8.404, 2.174, 24.392], [8.599, 7.096, 18.696], [4.903, 2.172, 24.387], [3.154, 4.941, 22.629], [10.153, 2.22, 22.436], [6.654, 8.717, 24.015], [10.153, 8.718, 24.016], [7.762, 4.937, 14.429], [1.785, 9.403, 17.18], [9.063, 3.622, 14.934], [2.373, 6.557, 11.163], [5.22, 9.463, 13.855], [5.359, 2.498, 16.179], [6.417, 8.077, 15.247], [1.777, 1.505, 14.016], [7.831, 2.174, 14.924], [6.573, 1.193, 18.513], [8.445, 10.348, 16.155], [4.825, 8.159, 12.67], [2.919, 4.747, 14.984], [5.286, 5.557, 13.414], [9.994, 11.116, 18.466], [8.857, 7.445, 13.993], [1.267, 2.961, 18.898]]}, "run_times": ["melt and quench of 2 cells with the learned potential PET-MAD, 64 runs (161 atoms): 2,244 to 7,553 s each on 4 vCPUs (AMD EPYC, Intel Xeon).", "r²SCAN relaxation, 122 runs (161 atoms): 326 to 2,683 s each on 16 vCPUs (AMD EPYC, Intel Xeon).", "HSE06 single point, 2 runs (161 atoms): 611 to 837 s each on 16 vCPUs (AMD EPYC)."]}